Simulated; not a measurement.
{"formula": "CsNa2Cl3", "space_group": "Immm", "property": "electric field gradients and quadrupole couplings", "method": {"name": "r²SCAN+rVV10", "program": "dft", "known_error": "In our tests on 74 crystals, 83 quadrupole couplings of various elements lay typically 10% from the measured ones, and within 25% four times in five, though small ones can be far off."}, "notes": ["The gradients are for atoms at rest. Vzz is the tensor's principal value of largest size. A coupling is the size of eQVzz/h, for the isotope's tabulated quadrupole moment Q (Stone, IAEA, INDC(NDS)-0833, 2021). A site's number counts its element's sites in the structure's order.", "The remaining notes are on the crystal's structure and ground state.", "The gap of a halide in r²SCAN+rVV10 is typically 25 to 35% too narrow, by our tests."], "caution": "Some of these results are doubtful; see the notes after them.", "structure": {"cell": {"a": 4.419, "b": 5.528, "c": 14.101}, "sites": [["Cs", "2a", 0, 0, 0], ["Na", "4i", 0, 0, 0.3101], ["Cl", "2c", 0.5, 0.5, 0], ["Cl", "4j", 0.5, 0, 0.1986]], "relaxed_in": "r²SCAN+rVV10", "starting_structure": "a calculated one, made by putting other elements into a structure from the Materials Project or the Crystallography Open Database and relaxing it with the learned potential PET-OMat"}, "values": {"sites": {"Cs": {"Vzz_1e21_V_per_m2": 2.67, "asymmetry": 0.16, "isotope": "133Cs", "quadrupole_coupling_size_MHz": 0.222, "highest_NQR_line_MHz": 0.047}, "Na": {"Vzz_1e21_V_per_m2": 0.37, "asymmetry": 0.32, "isotope": "23Na", "quadrupole_coupling_size_MHz": 0.937, "highest_NQR_line_MHz": 0.476}, "Cl1": {"Vzz_1e21_V_per_m2": 1.99, "asymmetry": 0.53, "Vzz_axis": "along c (towards a neighbouring Na)", "isotope": "35Cl", "quadrupole_coupling_size_MHz": 3.92, "highest_NQR_line_MHz": 2.05}, "Cl2": {"Vzz_1e21_V_per_m2": -0.31, "asymmetry": 0.83, "Vzz_axis": "along c", "isotope": "35Cl", "quadrupole_coupling_size_MHz": 0.621, "highest_NQR_line_MHz": 0.345}}}, "ground_state": {"method": "r²SCAN+rVV10", "program": "dft", "energy_above_hull_meV_per_atom": 34, "magnetic_order": "none"}, "notes_on_the_results": {"notes": ["By Löwdin's projections, Cl1's p orbital along the axis of Vzz holds 1.89 electrons, and the two across it 1.87 each on average; Cl2's p orbital along the axis of Vzz holds 1.89 electrons, and the two across it 1.90 each on average. These counts move charge from anions to cations, so they compare only between sites with like neighbours, and to about 0.03 electron. In our tests an imbalance of under 0.2 electron followed the gradient poorly.", "Where the asymmetry is near 1, Vzz's sign and axis say little.", "The remaining notes are on the crystal's structure and ground state.", "Learned potentials relaxed some other structures of this formula and put them higher, and DFT didn't calculate them, so one may still be lower."]}, "run_times": {"this_property": ["r²SCAN+rVV10 single point with electric field gradients (6 atoms, 240 k-points): 18 s on 4 vCPUs (Intel Xeon).", "r²SCAN+rVV10 single point (6 atoms, 240 k-points): 8 s on 4 vCPUs (AMD EPYC).", "Together these used 1.7 vCPU-minutes."]}}